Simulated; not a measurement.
{"formula": "Rb3UNp3Se8", "space_group": "R-3m", "property": "effective masses", "method": {"name": "r²SCAN+rVV10 without spin–orbit coupling or phonons, as the bare bands' conductivity masses, averaged over each edge's carriers at 300 K", "program": "The DFT code and BoltzTraP2 26.3.1"}, "notes": ["A carrier's mass is the harmonic mean over directions.", "The distance to the next band is the least at one k-point, among the states within 0.1 eV of the edge.", "The masses are averaged over magnetic domains.", "The moments are held in their order, which a real crystal may have lost at 300 K. Another order, even of nearly the same energy, can halve or double a heavy mass.", "Values are capped at 50 mₑ. A heavier mass is only rough, and the interpolation's noise can make it far too light.", "In reality an actinide's 5f bands are much changed by spin–orbit coupling and by correlation, which are left out, so the figures for any edge that is made of them are only a rough guide.", "The remaining notes are on the crystal's structure and ground state.", "A partly filled 5f shell has several states in r²SCAN, and a calculation can end in one that is up to 0.1 eV per atom above the lowest, with another gap and another ranking of the magnetic orders.", "The ground state's moments on uranium and neptunium are the spins alone, without the orbital moments that spin–orbit coupling brings. The real moments on uranium and neptunium, and their order, may be quite different, or they may vanish.", "r²SCAN puts the filled 5f levels of uranium and neptunium too high and the empty ones too low, so the real gap may be much wider than r²SCAN's.", "r²SCAN+rVV10 can choose the wrong magnetic order, or give one to a crystal that really has none."], "caution": "Some of these results are doubtful; see the notes after them.", "values": {"electron_mass_mₑ": 5.3, "electron_masses_by_direction_mₑ": {"in the ab plane": 3.5, "along c": "over 50"}, "electron_density_of_states_mass_mₑ": 4.0, "effective_density_of_conduction_states_at_300_K_per_cm3": 2e+20, "distance_to_the_next_conduction_band_of_its_spin_eV": 0.18, "hole_mass_mₑ": 2.7, "hole_masses_by_direction_mₑ": {"in the ab plane": 1.8, "along c": "over 50"}, "hole_density_of_states_mass_mₑ": 2.6, "effective_density_of_valence_states_at_300_K_per_cm3": 1.1e+20, "distance_to_the_next_valence_band_of_its_spin_eV": 0.1}, "structure": {"cell": {"a": 8.522, "c": 23.939}, "sites": [["Rb", "9d", 0.5, 0, 0.5], ["U", "3a", 0, 0, 0], ["Np", "9e", 0.5, 0, 0], ["Se", "6c", 0, 0, 0.2664], ["Se", "18h", 0.1645, 0.8355, 0.065]], "relaxed_in": "r²SCAN+rVV10", "starting_structure": "a calculated one from the Alexandria database"}, "ground_state": {"method": "r²SCAN+rVV10", "program": "dft", "energy_above_hull_meV_per_atom": 6, "magnetic_order": "antiferromagnetic"}, "notes_on_the_results": {"notes": ["Electrons: 3.54 mₑ in the ab plane and 670 along c, with a harmonic mean of 5.29. Their density-of-states mass, with all bands and valleys, is 4.04 mₑ. At the edge's own wavevector, the next band of its spin lies 0.29 eV higher. Among the states within 0.1 eV of the edge, that vertical distance falls to about 0.18 eV.", "Holes: 1.82 mₑ in the ab plane and 290 along c, with a harmonic mean of 2.72. Their density-of-states mass, with all bands and valleys, is 2.63 mₑ. At the edge's own wavevector, the next band of its spin lies 0.15 eV lower. Among the states within 0.1 eV of the edge, that vertical distance falls to about 0.10 eV.", "The gap of these bands, 0.30 eV, is well under HSE06's, 1.72, so their edges may be other states than the real ones, or have other shapes.", "The magnetic cell is twice as large as the crystal's primitive cell. That folds the bands, so the next band can be the same one, brought from another wavevector.", "The remaining notes are on the crystal's structure and ground state.", "Relaxing the crystal in its magnetic order failed or led to another order, so its structure is not its own minimum."], "on_the_method": {"known_error": "We have no test on magnets or on bands as narrow as its electrons', whose masses depend strongly on the functional, and whose real carriers often hop as small polarons."}}, "run_times": {"this_property": ["r²SCAN+rVV10 single point with band energies (30 atoms, 48 k-points, bands at 22 k-points, spin-polarised): 91 min on 16 vCPUs (Intel Xeon).", "r²SCAN+rVV10 single point with band energies, 5 runs (30 atoms, 48 k-points, spin-polarised): from 83 min (bands at 22 k-points) to 2.0 h (bands at 320 k-points) on 32 vCPUs (Intel Xeon), summing to 8.6 h.", "r²SCAN+rVV10 single point with band energies, with its SCF unconverged, 10 runs (30 atoms, 48 k-points, spin-polarised): from 11 min to 64 min (both of those: bands at 320 k-points) on 16 vCPUs, summing to 5.7 h.", "BoltzTraP2, band interpolation and Boltzmann transport (30 atoms, 22 bands, 399 irreducible k-points): 4 s on 4 vCPUs (Intel Xeon).", "Together these used 389 vCPU-hours."]}}